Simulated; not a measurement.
{"formula": "NiRu3As6P2", "space_group": "P2/m", "property": "Bader charges", "method": {"name": "r²SCAN, with Bader's analysis of the density", "program": "our DFT code", "known_error": "In our tests on over 100 crystals, our DFT code's and VASP's mean charges of an element differed by 0.01 e in the median, and by about 0.3 e at most, in perchlorates, where our DFT code's match a calculation with all the electrons."}, "notes": ["Sites are numbered by element in the order of the structure's list, and are given only where an element's atoms differ by 0.05 e or more.", "A Bader charge is not an oxidation state: in a salt it's usually smaller, and in an alloy it also counts how the atoms share the space.", "Our own script averages the atoms' charges, and gives any maximum of the density on a bond between two like atoms of a non-metal or metalloid to those atoms.", "Electrons between the atoms, as in an electride, count as an atom's unless the density has a maximum there."], "values": {"mean_charges_e": {"Ni": 0.14, "Ru": 0.09, "As": -0.02, "P": -0.14}, "charges_of_unlike_sites_e": {"As1": -0.02, "As2": -0.05, "As3": 0.01}, "mean_basin_volumes_Å3": {"Ni": 11.3, "Ru": 15.2, "As": 17.4, "P": 15.8}}, "structure": {"cell": {"a": 5.29, "b": 3.014, "c": 12.111, "beta": 90.83}, "sites": [["Ni", "1a", 0, 0, 0], ["Ru", "1c", 0, 0, 0.5], ["Ru", "2n", 0.4829, 0.5, 0.7503], ["As", "2m", 0.1637, 0, 0.1863], ["As", "2n", 0.3154, 0.5, 0.9365], ["As", "2n", 0.3299, 0.5, 0.4323], ["P", "2m", 0.1724, 0, 0.6829]], "relaxed_in": "r²SCAN", "starting_structure": "a calculated one, made by putting other elements into a structure from the Materials Project or the Crystallography Open Database and relaxing it with the learned potential PET-OMat"}, "ground_state": {"method": "r²SCAN", "program": "our DFT code", "energy_above_hull_meV_per_atom": 38, "magnetic_order": "none"}, "run_times": {"this_property": ["Our DFT code, r²SCAN single point with Bader charges (12 atoms, 432 k-points): 18 s on 16 vCPUs (AMD EPYC)."]}}